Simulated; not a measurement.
{"formula": "YHf2F11", "space_group": "Ibam", "property": "phonon spectrum", "method": {"name": "harmonic phonons by finite displacements in r²SCAN", "program": "The DFT code for the forces and phonopy 4.13 for the interpolation, with our own scripts for the force constants and sums", "known_error": "In our tests of r²SCAN on insulators without moments, the highest optical frequency at Γ, without any longitudinal shift, was typically 1.3% from the measured one (91 crystals) and the entropy at 298 K 1.2% (62), with nine in ten within about 6 and 4%, but one soft polar mode was 30% too low."}, "notes": ["The force constants are from frozen waves at 5 distinct wavevectors, on a superlattice that is at least 15 Å across.", "The LO–TO splitting is from Born charges and ε∞ found by perturbation theory with r²SCAN.", "The sums over the modes are given whether or not the crystal survives to each temperature, and leave out anharmonicity and thermal expansion.", "An instability between the calculated wavevectors could be missed, as could a weak one to a uniform strain.", "The Debye temperature is that of a Debye spectrum with the same mean frequency, and can lie far from the usual one, which rests on the sound waves.", "The dispersion's lines are in the reciprocal axes of the conventional cell, and run from Γ up to the wave that doubles the primitive cell. A point with * is interpolated, which is least sure for the lowest branches, and can make a real mode imaginary. At ζ = 0 the longitudinal modes have their shift for that direction.", "Wavevectors q are in the reciprocal axes of the conventional cell.", "The values leave out spin–orbit coupling.", "The remaining notes are on the crystal's structure and ground state.", "The gap of a halide in r²SCAN is typically 25 to 35% too narrow, by our tests."], "structure": {"cell": {"a": 7.698, "b": 9.872, "c": 10.589}, "sites": [["Y", "4a", 0, 0, 0.25], ["Hf", "8j", 0.1365, 0.3186, 0], ["F", "4d", 0.5, 0, 0], ["F", "8j", 0.129, 0.7176, 0], ["F", "16k", 0.1011, 0.1814, 0.1399], ["F", "16k", 0.2297, 0.0751, 0.3675]], "relaxed_in": "r²SCAN", "starting_structure": "a calculated one from the Alexandria database"}, "values": {"has_imaginary_modes": false, "highest_frequency_cm-1": 679, "optical_frequencies_at_gamma_cm-1": [25, 38, 57, 74, 78, 91, 101, 103, 112, 113, 113, 116, 119, 121, 122, 129, 146, 150, 161, 174, 176, 177, 180, 183, 183, 183, 189, 191, 194, 197, 198, 204, 214, 223, 224, 229, 234, 237, 239, 242, 243, 250, 254, 261, 266, 269, 270, 277, 279, 295, 305, 309, 316, 333, 338, 340, 347, 369, 370, 424, 428, 438, 438, 441, 446, 446, 453, 462, 462, 469, 472, 477, 479, 498, 505, 529, 580, 611, 618, 649, 676], "frequencies_at_zone_boundary_cm-1": {"q = (1/2, 1/2, 0)": [36, 48, 60, 76, 76, 84, 86, 87, 90, 99, 101, 110, 113, 124, 126, 129, 137, 145, 147, 149, 151, 154, 159, 162, 162, 166, 168, 168, 178, 185, 186, 201, 201, 210, 214, 218, 218, 218, 228, 234, 235, 235, 236, 238, 246, 250, 258, 261, 262, 292, 301, 302, 309, 315, 315, 319, 324, 328, 340, 347, 375, 377, 418, 433, 434, 436, 442, 443, 453, 458, 462, 471, 475, 475, 479, 481, 494, 500, 589, 601, 630, 648, 656, 661], "q = (0, 0, 1)": [41, 54, 66, 68, 69, 73, 77, 93, 99, 100, 101, 102, 106, 107, 118, 119, 119, 137, 140, 140, 152, 152, 169, 176, 178, 181, 181, 185, 185, 198, 204, 205, 207, 209, 217, 219, 221, 228, 229, 236, 237, 239, 240, 240, 242, 247, 252, 254, 275, 278, 282, 288, 291, 305, 312, 323, 331, 337, 345, 347, 366, 368, 419, 426, 432, 432, 442, 444, 450, 458, 462, 469, 477, 479, 480, 500, 505, 530, 592, 592, 608, 626, 657, 679], "q = (1/2, 0, 1/2)": [48, 48, 62, 62, 65, 65, 88, 88, 97, 97, 106, 106, 121, 121, 128, 128, 133, 133, 145, 145, 151, 151, 156, 156, 172, 172, 173, 173, 185, 185, 193, 193, 202, 202, 212, 212, 220, 220, 228, 228, 237, 237, 246, 246, 252, 252, 261, 261, 275, 275, 295, 295, 308, 308, 320, 320, 328, 328, 343, 343, 377, 377, 419, 419, 436, 436, 447, 447, 455, 455, 466, 466, 476, 476, 480, 480, 500, 500, 594, 594, 634, 634, 662, 662], "q = (0, 1/2, 1/2)": [53, 53, 56, 56, 72, 72, 77, 77, 92, 92, 110, 110, 112, 112, 123, 123, 126, 126, 133, 133, 151, 151, 155, 155, 172, 172, 184, 184, 188, 188, 198, 198, 212, 212, 220, 220, 227, 227, 230, 230, 237, 237, 247, 247, 250, 250, 255, 255, 278, 278, 289, 289, 299, 299, 313, 313, 333, 333, 340, 340, 375, 375, 425, 425, 437, 437, 444, 444, 452, 452, 469, 469, 475, 475, 479, 479, 519, 519, 599, 599, 608, 608, 666, 666]}, "dispersion_cm-1": {"(ζ, 0, 0)": {"ζ = 0": [0, 0, 0, 25, 38, 57, 74, 78, 91, 101, 103, 112, 113, 113, 116, 119, 121, 122, 129, 146, 150, 161, 174, 175, 177, 180, 183, 183, 184, 191, 194, 197, 198, 204, 206, 214, 223, 224, 229, 234, 237, 242, 243, 250, 254, 261, 266, 269, 270, 277, 279, 295, 303, 309, 316, 326, 333, 338, 340, 347, 369, 373, 424, 428, 438, 438, 441, 446, 452, 453, 462, 462, 469, 472, 479, 485, 498, 505, 580, 611, 618, 640, 649, 676], "ζ = 1/2*": [32, 38, 58, 67, 76, 76, 86, 88, 101, 101, 103, 105, 118, 118, 119, 131, 134, 139, 142, 146, 147, 155, 158, 160, 168, 171, 174, 178, 183, 189, 190, 193, 196, 202, 211, 212, 219, 225, 227, 229, 234, 238, 242, 246, 248, 258, 258, 263, 266, 290, 291, 303, 307, 310, 319, 325, 325, 328, 339, 345, 376, 377, 419, 424, 435, 437, 439, 445, 452, 460, 464, 473, 474, 475, 479, 480, 495, 504, 590, 598, 630, 637, 661, 667], "ζ = 1": [41, 54, 66, 68, 69, 73, 77, 93, 99, 100, 101, 102, 106, 107, 118, 119, 119, 137, 140, 140, 152, 152, 169, 176, 178, 181, 181, 185, 185, 198, 204, 205, 207, 209, 217, 219, 221, 228, 229, 236, 237, 239, 240, 240, 242, 247, 252, 254, 275, 278, 282, 288, 291, 305, 312, 323, 331, 337, 345, 347, 366, 368, 419, 426, 432, 432, 442, 444, 450, 458, 462, 469, 477, 479, 480, 500, 505, 530, 592, 592, 608, 626, 657, 679]}, "(0, ζ, 0)": {"ζ = 0": [0, 0, 0, 25, 38, 57, 74, 78, 91, 101, 103, 112, 113, 113, 116, 119, 121, 122, 129, 146, 150, 161, 174, 175, 177, 180, 183, 183, 189, 191, 191, 197, 197, 198, 204, 214, 224, 229, 233, 237, 239, 242, 243, 250, 254, 261, 266, 269, 270, 277, 279, 291, 300, 305, 309, 316, 333, 338, 340, 347, 370, 371, 426, 428, 438, 438, 441, 446, 446, 453, 462, 462, 469, 477, 479, 486, 505, 529, 580, 611, 618, 621, 649, 676], "ζ = 1/2*": [41, 48, 59, 62, 69, 79, 82, 87, 92, 96, 96, 101, 114, 114, 122, 124, 126, 128, 130, 133, 148, 151, 153, 158, 175, 178, 180, 188, 189, 191, 198, 204, 210, 212, 215, 215, 217, 229, 233, 234, 235, 240, 242, 242, 253, 254, 256, 264, 278, 280, 280, 291, 301, 302, 311, 316, 333, 334, 337, 342, 375, 375, 425, 425, 436, 437, 439, 450, 450, 455, 459, 474, 474, 475, 477, 481, 515, 521, 592, 598, 607, 624, 667, 667], "ζ = 1": [41, 54, 66, 68, 69, 73, 77, 93, 99, 100, 101, 102, 106, 107, 118, 119, 119, 137, 140, 140, 152, 152, 169, 176, 178, 181, 181, 185, 185, 198, 204, 205, 207, 209, 217, 219, 221, 228, 229, 236, 237, 239, 240, 240, 242, 247, 252, 254, 275, 278, 282, 288, 291, 305, 312, 323, 331, 337, 345, 347, 366, 368, 419, 426, 432, 432, 442, 444, 450, 458, 462, 469, 477, 479, 480, 500, 505, 530, 592, 592, 608, 626, 657, 679]}, "(0, 0, ζ)": {"ζ = 0": [0, 0, 0, 25, 38, 57, 74, 78, 91, 101, 103, 112, 113, 113, 116, 119, 121, 122, 129, 146, 150, 161, 175, 177, 180, 183, 183, 183, 189, 191, 194, 197, 198, 203, 214, 223, 224, 226, 229, 234, 238, 239, 242, 243, 250, 254, 261, 269, 270, 273, 277, 285, 295, 305, 309, 316, 333, 338, 340, 347, 369, 370, 424, 428, 438, 438, 446, 446, 453, 453, 462, 469, 472, 477, 479, 498, 505, 529, 580, 587, 611, 618, 649, 676], "ζ = 1/2*": [46, 47, 49, 60, 62, 65, 67, 75, 93, 97, 105, 106, 111, 112, 113, 115, 119, 133, 136, 139, 151, 154, 173, 174, 181, 186, 188, 189, 189, 190, 194, 196, 203, 204, 222, 224, 224, 226, 227, 229, 231, 239, 244, 248, 249, 252, 253, 260, 269, 272, 285, 287, 296, 304, 308, 318, 334, 335, 344, 347, 368, 369, 419, 426, 434, 434, 450, 451, 452, 452, 460, 465, 476, 477, 481, 499, 505, 530, 586, 587, 614, 618, 652, 677], "ζ = 1": [41, 54, 66, 68, 69, 73, 77, 93, 99, 100, 101, 102, 106, 107, 118, 119, 119, 137, 140, 140, 152, 152, 169, 176, 178, 181, 181, 185, 185, 198, 204, 205, 207, 209, 217, 219, 221, 228, 229, 236, 237, 239, 240, 240, 242, 247, 252, 254, 275, 278, 282, 288, 291, 305, 312, 323, 331, 337, 345, 347, 366, 368, 419, 426, 432, 432, 442, 444, 450, 458, 462, 469, 477, 479, 480, 500, 505, 530, 592, 592, 608, 626, 657, 679]}}, "density_of_states": {"bin_width_cm-1": 40, "percent_of_modes": [1, 7, 10, 10, 10, 13, 9, 7, 5, 2, 5, 11, 3, 0, 2, 3, 3]}, "mean_frequency_cm-1": 278, "mean_frequency_by_element_cm-1": {"Y": 200, "Hf": 183, "F": 303}, "debye_temperature_of_the_mean_frequency_K": 534, "widest_gap_cm-1": 50, "branch_groups": [{"branches": 60, "range_cm-1": [0, 347], "kinetic_energy_percent": {"F": 72, "Hf": 18}}, {"branches": 2, "range_cm-1": [366, 378], "kinetic_energy_percent": {"F": 96}}, {"branches": 16, "range_cm-1": [417, 530], "kinetic_energy_percent": {"F": 95}}, {"branches": 6, "range_cm-1": [580, 679], "kinetic_energy_percent": {"F": 96}}], "zero_point_energy_meV_per_atom": 51.8, "vibrational_free_energy_meV_per_atom": {"50 K": 51, "100 K": 49, "200 K": 37, "298 K": 15, "600 K": -89, "1000 K": -284}, "vibrational_entropy_J_per_K_mol_atoms": {"50 K": 2.1, "100 K": 7.0, "200 K": 16.8, "298 K": 24.6, "600 K": 40.4, "1000 K": 52.8}, "isochoric_heat_capacity_J_per_K_mol_atoms": {"50 K": 4.2, "100 K": 10.4, "200 K": 17.8, "298 K": 20.9, "600 K": 23.8, "1000 K": 24.5}, "isochoric_specific_heat_at_298_K_J_per_g_K": 0.448, "mean_on_site_force_constant_N_per_m": {"Y": 240, "Hf": 496, "F": 133}, "rms_displacement_along_one_axis_at_298_K_Å": {"Y": 0.066, "Hf": 0.063, "F": 0.129}, "rms_displacement_along_one_axis_at_0_K_Å": {"Y": 0.034, "Hf": 0.028, "F": 0.067}, "rms_displacement_by_axis_at_298_K_Å": {"Y": {"a": 0.068, "b": 0.065, "c": 0.065}, "Hf": {"a": 0.053, "b": 0.056, "c": 0.077}, "F": {"a": 0.111, "b": 0.121, "c": 0.153}}}, "ground_state": {"method": "r²SCAN", "program": "dft", "energy_above_hull_meV_per_atom": 7, "magnetic_order": "none"}, "notes_on_the_results": {"notes": ["The optical frequencies at Γ are without the shift of the longitudinal modes, which takes none above the highest.", "The zone's boundary is listed only where a wave doubles the cell. The softest mode there has 86% of its kinetic energy on F and 14% on Hf. F moves furthest."]}, "run_times": {"this_property": ["r²SCAN single point (28 atoms, 32 k-points): 13 s on 4 vCPUs (AMD EPYC).", "r²SCAN single point, 107 runs: from 13 s (28 atoms, 32 k-points) to 45 s (56 atoms, 16 k-points) on 16 vCPUs, summing to 43 min.", "r²SCAN DFPT permittivity and Born charges with their ground state (28 atoms, 3×3×3 k-mesh, further k-points of its own for the field's response): 18 s on 16 vCPUs (AMD EPYC).", "phonopy, phonon spectrum and thermal properties from given force constants (28 atoms): 8 s on 4 vCPUs (AMD EPYC).", "phonopy, phonon density of states from given force constants (28 atoms): 4 s on 4 vCPUs (AMD EPYC).", "phonopy, phonon dispersion from given force constants (28 atoms): 2 s on 4 vCPUs (AMD EPYC).", "Together these used 11 vCPU-hours."]}}